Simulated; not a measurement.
{"formula": "Mn3Cr2Sb(PO4)6", "space_group": "P1", "property": "magnetic ground state among collinear orders", "method": {"name": "r²SCAN+U (U = 1.7 eV on Mn and 1 eV on Cr)", "program": "dft", "known_error": "On oxides and halides with a U in our tests, it told rightly whether a magnet has a net moment or is an antiferromagnet in 158 of 184, missed measured ordered moments by 0.3 μB on average, and gave an order to 10 of 11 that really have none. Its competing phases and elements may have used any of our builds. Put on one zero, their energies agreed within 0.13 meV per atom in nine of ten, but about one magnetic run in fifty ended in another state."}, "notes": ["The moments are spins alone, and a site's is that within a sphere whose radius is about 0.4 of its atom's shortest bond.", "A label such as Mn2 counts that element's sites, in the structure's order.", "The values with spin–orbit coupling rest on a further run, with no atom moved and the spins started along c. All the others leave it out.", "In our tests on oxides, the gap in r²SCAN with a U missed measured ones by 0.5 eV on average, and was about as often too wide as too narrow.", "With a U, an order of the d orbitals can distort a crystal far more than it really does."], "caution": "Some of these results are doubtful; see the notes after them.", "values": {"magnetic_order": "antiferromagnetic", "kind_of_order_is_decided_in_this_method": false, "net_moment_μB_per_formula_unit": 0.0, "site_moments_μB": {"Mn2": [3.43, -3.43], "Mn1": [4.14, -4.14], "Mn3": [4.01, -4.01], "Cr2": [2.5, -2.5], "Cr1": [2.51, -2.51], "O8": [0.05, -0.05]}, "with_spin_orbit": {"sizes_of_spin_moments_μB": {"Mn": {"from": 3.43, "to": 4.14}, "Cr": 2.51}}, "without_it_on_the_same_k_points": {"sizes_of_spin_moments_μB": {"Mn": {"from": 3.44, "to": 4.14}, "Cr": 2.51}}, "list_of_orders": [{"order": "the ground state's order (spins opposed in all of the Cr1–Mn2 pairs at 2.90 Å, all of the Cr2–Mn3 pairs at 2.97 Å, none of the Cr2–Mn1 pairs at 3.03 Å and none of the Mn1–Mn2 pairs at 4.08 Å)", "energy_meV_per_magnetic_atom": -0.1}, {"order": "parallel spins", "energy_meV_per_magnetic_atom": 0}, {"order": "spins opposed in all of the Cr1–Mn2 pairs at 2.90 Å, none of the Cr2–Mn3 pairs at 2.97 Å, all of the Cr2–Mn1 pairs at 3.03 Å and none of the Mn1–Mn2 pairs at 4.08 Å", "energy_meV_per_magnetic_atom": 0.3}, {"order": "Cr opposed to Mn (spins opposed in all of the Cr1–Mn2 pairs at 2.90 Å, all of the Cr2–Mn3 pairs at 2.97 Å, all of the Cr2–Mn1 pairs at 3.03 Å and none of the Mn1–Mn2 pairs at 4.08 Å)", "energy_meV_per_magnetic_atom": 4.4}]}, "structure": {"cell": {"a": 8.329, "b": 8.379, "c": 8.421, "alpha": 62.27, "beta": 62.38, "gamma": 62.12}, "sites": [["Mn", "1a", 0, 0, 0], ["Mn", "1a", 0.1939, 0.2046, 0.2077], ["Mn", "1a", 0.685, 0.7129, 0.7108], ["Cr", "1a", 0.335, 0.3492, 0.3511], ["Cr", "1a", 0.8418, 0.8535, 0.8534], ["Sb", "1a", 0.4919, 0.4971, 0.4978], ["P", "1a", 0.086, 0.806, 0.4099], ["P", "1a", 0.2884, 0.6006, 0.9142], ["P", "1a", 0.3953, 0.1016, 0.7969], ["P", "1a", 0.5945, 0.9095, 0.2972], ["P", "1a", 0.7967, 0.4096, 0.1007], ["P", "1a", 0.8944, 0.2982, 0.6123], ["O", "1a", 0.0232, 0.821, 0.2631], ["O", "1a", 0.088, 0.7416, 0.9144], ["O", "1a", 0.0938, 0.2925, 0.4587], ["O", "1a", 0.1634, 0.9616, 0.3562], ["O", "1a", 0.2537, 0.5983, 0.4272], ["O", "1a", 0.2578, 0.0307, 0.8029], ["O", "1a", 0.2691, 0.437, 0.1108], ["O", "1a", 0.3282, 0.188, 0.9457], ["O", "1a", 0.3614, 0.5253, 0.7458], ["O", "1a", 0.4153, 0.2664, 0.5889], ["O", "1a", 0.4286, 0.1069, 0.2841], ["O", "1a", 0.4326, 0.6686, 0.8986], ["O", "1a", 0.5154, 0.747, 0.3541], ["O", "1a", 0.5867, 0.4269, 0.2627], ["O", "1a", 0.6011, 0.9626, 0.7842], ["O", "1a", 0.6611, 0.8778, 0.4485], ["O", "1a", 0.7357, 0.9156, 0.0984], ["O", "1a", 0.7412, 0.3436, 0.5242], ["O", "1a", 0.7759, 0.6129, 0.9598], ["O", "1a", 0.8215, 0.2578, 0.0386], ["O", "1a", 0.8347, 0.4509, 0.6901], ["O", "1a", 0.9049, 0.0957, 0.7503], ["O", "1a", 0.9469, 0.3622, 0.1828], ["O", "1a", 0.9473, 0.7854, 0.6128]], "relaxed_in": "r²SCAN+U (U = 1.7 eV on Mn and 1 eV on Cr)", "starting_structure": "a calculated one from the Materials Project"}, "ground_state": {"method": "r²SCAN+U", "program": "dft", "energy_above_hull_meV_per_atom": 113}, "notes_on_the_results": {"notes": ["By their coarse meshes of k-points, the list's energies can be several meV off.", "The crystal's relaxation began in space group R3 with 36 atoms in the primitive cell, and didn't keep that symmetry.", "The magnetic order is undecided, since the lowest states are too close to rank with confidence. One of them has a net moment of 20.0 μB per formula unit, and the values are for another. Spins are opposed in all of the Cr1–Mn2 pairs at 2.88 Å and in all of the Cr2–Mn3 pairs at 2.96 Å. The spins form (011) layers 1.7 to 2.5 Å apart, three up and three down.", "This is the lowest state found from 41 collinear starts. The list's distances and energies, per Mn or Cr atom, are from rougher runs with fewer k-points, on the structure relaxed from parallel spins. With the two compared states relaxed and with the full k-points, this state lies 0.9 meV per Mn or Cr atom below parallel spins. The gap depends on the order: in r²SCAN+U and on the same k-points, another state, with a net moment of 20.0 μB per formula unit, has no gap. The list leaves out further states, from +0.4 up. In the list, the state at 0 is a metal.", "The electrons with a U may settle in several states, and this is the lowest that a search found in this cell. The orbitals with a U have less symmetry than the starting structure, and the atoms were free to follow.", "The ground state's band edges weren't searched for again with spin–orbit coupling, so its gap with that may be too wide."]}}